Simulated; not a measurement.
{"formula": "Sr3Sc(BO3)3", "space_group": "R-3", "property": "vacancy", "of": {"defect": "Sc vacancy", "site": ["Sc", "3b", 0, 0, 0.5], "charge": 0}, "method": {"name": "r²SCAN supercell, relaxed in a fixed cell", "program": "dft", "known_error": "In 25 pure metals the vacancy's energy was 0.3 eV from the measured one on average and up to 1.1 eV off, and five vacancies other than O's in compounds with a gap were 0.2 to 1.1 eV too low; no alloy or metallic compound was checked, and of magnetic compounds only two oxides, whose O vacancies were 0.3 and 0.9 eV too high."}, "notes": ["It is in a supercell of 128 atoms that repeats every 12.1 Å.", "In the compound the chemical potential of Sc is at most its element's, and wherever it is lower, the vacancy costs less by as much.", "Only the neutral defect was calculated, though in a crystal with a gap a charged one may cost less.", "An element's sites are numbered in the order in which the structure lists them.", "The remaining notes are on the crystal's structure and ground state.", "The gap in r²SCAN is typically 20 to 30% too narrow, by our tests."], "caution": "Some of these results are doubtful; see the notes after them.", "structure": {"cell": {"a": 12.119, "c": 9.193}, "sites": [["Sr", "18f", 0.0404, 0.4709, 0.3088], ["Sc", "3a", 0, 0, 0], ["Sc", "3b", 0, 0, 0.5], ["B", "18f", 0.0569, 0.1931, 0.2333], ["O", "18f", 0.006, 0.2646, 0.1857], ["O", "18f", 0.0338, 0.8788, 0.1394], ["O", "18f", 0.0526, 0.1645, 0.3799]], "relaxed_in": "r²SCAN", "starting_structure": "a measured one from the Crystallography Open Database"}, "values": {"formation_energy_with_its_atom_put_in_its_element_eV": 13.61, "the_same_with_no_atom_moved_eV": 14.71, "element_as": "hcp Sc (space group P6_3/mmc, ferromagnetic in r²SCAN, unlike the real metal; the moments lower that metal by about 40 meV per Sc atom)", "change_of_net_moment_muB": 3.0}, "ground_state": {"method": "r²SCAN", "program": "dft", "energy_above_hull_meV_per_atom": 0, "magnetic_order": "none"}, "notes_on_the_results": {"notes": ["Of the sites that DFT relaxed, the cheapest is Sc2.", "Relaxing moves the nearest atoms: 6 O by 0.24 Å outwards.", "The crystal's gap in r²SCAN is 5.30 eV, and the vacancy leaves 3.0 empty states about 0.3 eV above the valence band. Its filled levels lie up to about 0.2 eV above the valence band.", "Many real oxides, nitrides and halides trap a hole on one or two anions beside a cation's vacancy, and a functional without exact exchange tends to spread it. So such a vacancy's empty levels may lie much deeper in the gap, and nothing here shows that it is a shallow acceptor.", "A learned potential (PET-OMat) gave DFT its first guesses, and found no other low minimum by pushing the atoms around this vacancy. Three further starting structures for DFT, on one of the sites, had a new bond between two of the vacancy's anions, or one anion moved into the empty site. Those gave no clearly lower form. Also relaxed: Sc2 from a starting structure with bonded anions, 0.30 eV higher (its largest move is O's 0.94 Å, its shortest new contact is O–O at 1.48 Å and its highest filled level lies about 0.3 eV above the valence band); Sc2 from a starting structure with an anion in the empty site, 0.53 eV higher (its largest move is O's 2.16 Å, its shortest new contact is O–O at 1.38 Å and its highest filled level lies about 0.3 eV above the valence band); Sc1, 1.15 eV higher (its largest move is O's 0.36 Å)."]}, "run_times": {"this_property": ["The learned potential PET-OMat, relaxations of a supercell with a vacancy (127 atoms, 2 defect positions): 1.7 min on 16 vCPUs (AMD EPYC).", "r²SCAN relaxation in a fixed cell, 13 runs (4 k-points): from 19 s (127 atoms, 6 steps) to 2.1 min (127 atoms, spin-polarised, 9 steps) on 16 vCPUs (AMD EPYC), summing to 13 min.", "r²SCAN single point, 24 runs: from 7 s (32 atoms, 4×4×4 k-mesh) to 77 s (127 atoms, 4 k-points, spin-polarised) on 16 vCPUs (AMD EPYC), summing to 17 min.", "r²SCAN single point (32 atoms, 16 k-points): 10 s on 4 vCPUs (AMD EPYC).", "Together these used 8.5 vCPU-hours.", "Its runs, timed or not, include those on the perfect crystal, but not any shared ones behind its element's energy."]}}